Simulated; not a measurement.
{"formula": "BaZrSiO5", "space_group": "C2/c", "property": "Bader charges", "method": {"name": "r²SCAN, with Bader's analysis of the density", "program": "our DFT code", "known_error": "In our tests on over 100 crystals, our DFT code's and VASP's mean charges of an element differed by 0.01 e in the median, and by about 0.3 e at most, in perchlorates, where our DFT code's match a calculation with all the electrons."}, "notes": ["Sites are numbered by element in the order of the structure's list, and are given only where an element's atoms differ by 0.05 e or more.", "A Bader charge is not an oxidation state: in a salt it's usually smaller, and in an alloy it also counts how the atoms share the space.", "Our own script averages the atoms' charges, and gives any maximum of the density on a bond between two like atoms of a non-metal or metalloid to those atoms.", "The remaining notes are on the crystal's structure and ground state.", "The gap in r²SCAN is typically 20 to 30% too narrow, by our tests."], "values": {"mean_charges_e": {"Ba": 1.62, "Zr": 2.71, "Si": 3.3, "O": -1.53}, "charges_of_unlike_sites_e": {"O1": -1.34, "O2": -1.57, "O3": -1.57}, "mean_basin_volumes_Å3": {"Ba": 23.5, "Zr": 10.2, "Si": 2.9, "O": 15.7}}, "structure": {"cell": {"a": 7.049, "b": 9.432, "c": 7.565, "beta": 113.78}, "sites": [["Ba", "4e", 0, 0.335, 0.25], ["Zr", "4a", 0, 0, 0], ["Si", "4e", 0, 0.6879, 0.25], ["O", "4e", 0, 0.0684, 0.25], ["O", "8f", 0.0854, 0.2103, 0.6199], ["O", "8f", 0.1847, 0.4172, 0.8939]], "relaxed_in": "r²SCAN", "starting_structure": "a calculated one from the Alexandria database"}, "ground_state": {"method": "r²SCAN", "program": "our DFT code", "energy_above_hull_meV_per_atom": 45, "magnetic_order": "none"}, "run_times": {"this_property": ["Our DFT code, r²SCAN single point with Bader charges (16 atoms, 180 k-points): 10 s on 16 vCPUs (AMD EPYC)."]}}